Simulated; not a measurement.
{"formula": "PdF2", "space_group": "Pa-3", "property": "dielectric response", "method": {"name": "r²SCAN finite displacements for the vibrations and the Born charges, by forces and Berry phases, and HSE06 perturbation theory for the electronic permittivity, at 0 K, in its magnetic order and averaged over that order's domains", "program": "dft", "known_error": "In our tests of this method on magnetic insulators in which HSE06 gave a value, most of them with a U, the electronic permittivity was typically 5% from the measured one (12 crystals, whose mean errors reached 10%), and the static one typically 7% (15, many measured at room temperature, whose mean errors reached 21%), but no tested crystal had a moment on a 4d or 5d metal."}, "notes": ["Perturbation theory here doesn't take r²SCAN with spin, so the electronic permittivity is HSE06's, on the same structure.", "The indices and the reflectance, at normal incidence, hold well below the gap and above the vibrations, and the polarisability is by Clausius and Mossotti's relation.", "Tensors have x along a and y in the plane of a and b, and a Born tensor is that of the atom at its site's listed position, with a row for each direction of the field.", "The listed frequencies are harmonic, at Γ and transverse, with each degenerate set given once. Stability away from Γ wasn't calculated.", "The remaining notes are on the crystal's structure and ground state.", "The measured crystal that matches it was made under high pressure, and may be only metastable at normal pressure.", "r²SCAN can choose the wrong magnetic order, or give one to a crystal that really has none."], "caution": "Some of these results are doubtful; see the notes after them.", "values": {"static_permittivity": 6.41, "electronic_permittivity": 3.54, "ionic_permittivity": 2.87, "refractive_index": 1.88, "principal_refractive_indices": [1.881, 1.881, 1.881], "birefringence": 0.0, "reflectance_below_the_gap": 0.093, "electronic_polarisability_Å3_per_formula_unit": 4.14, "static_permittivity_tensor": [[6.41, 0, 0], [0, 6.41, 0], [0, 0, 6.41]], "electronic_permittivity_tensor": [[3.54, 0, 0], [0, 3.54, 0], [0, 0, 3.54]], "born_charges_e": [{"site": "Pd", "mean": 2.43, "tensor": [[2.43, -0.33, -0.24], [-0.24, 2.43, -0.33], [-0.33, -0.24, 2.43]]}, {"site": "F", "mean": -1.21, "tensor": [[-1.21, 0.33, 0.34], [0.34, -1.21, 0.33], [0.33, 0.34, -1.21]]}], "infrared_active_frequencies_cm-1": [112, 185, 217, 348, 373], "permittivity_that_each_adds": [0.03, 0.57, 0.01, 1.6, 0.66], "other_optical_frequencies_cm-1": [127, 137, 159, 191, 217, 306, 325, 375, 385], "highest_polar_longitudinal_frequency_cm-1": 460}, "structure": {"cell": {"a": 5.331}, "sites": [["Pd", "4a", 0, 0, 0], ["F", "8c", 0.3432, 0.3432, 0.3432]], "relaxed_in": "r²SCAN", "starting_structure": "a measured one from the Crystallography Open Database"}, "ground_state": {"method": "r²SCAN", "program": "dft", "energy_above_hull_meV_per_atom": 0, "magnetic_order": "antiferromagnetic"}, "notes_on_the_results": {"notes": ["Of the 2.87 that the ions add to the mean permittivity, 1.60 comes from the vibration at 348 cm⁻¹ (kinetic energy 83% F and 17% Pd), 0.66 from that at 373 cm⁻¹ (89% F and 11% Pd) and 0.57 from that at 185 cm⁻¹ (77% F and 23% Pd). The polar vibrations' mean frequency, weighted by what each adds and taken over inverse squares, is 286 cm⁻¹. That leaves out those under 185 cm⁻¹, which together add only 0.03.", "The lowest optical vibration's kinetic energy is 75% Pd and 25% F, and the highest one's 100% F.", "Where the gap without exact exchange is narrow or closed, as it is here, HSE06's electronic permittivity can be far off.", "The structure's symmetry forbids piezoelectricity.", "For comparison, the crystal was relaxed again and calculated wholly in PBEsol, with a U of 3.5 eV on Pd. Its volume there is 0.7% smaller. That gives a mean electronic permittivity of 4.59 and a static one of 7.56, with the lowest vibration at 111 cm⁻¹. That relaxation, and any run in PBEsol with phonons or Berry phases, count in this record's times, but not in its values.", "The remaining notes are on the crystal's structure and ground state.", "In its magnetic order, a distortion strains the crystal by up to 1.8% and shifts atoms by up to 0.03 Å, which is averaged out in the structure that is given.", "Without a U, the gap in r²SCAN of a compound with moments on an open d shell can be several times too narrow."]}, "run_times": {"this_property": ["r²SCAN finite-difference Γ-point phonons with their ground state (12 atoms, 150 k-points, spin-polarised): 6.3 min on 16 vCPUs (AMD EPYC).", "r²SCAN single point with Berry-phase polarisation, 10 runs (12 atoms, 7×7×7 k-mesh, spin-polarised): 51 s to 2.1 min each on 16 vCPUs (AMD EPYC), summing to 16 min.", "HSE06 single point (12 atoms, 54 k-points, spin-polarised): 34 s on 16 vCPUs (AMD EPYC).", "HSE06 DFPT permittivity and Born charges with their ground state (12 atoms, 54 k-points, spin-polarised): 9.6 min on 32 vCPUs (AMD EPYC).", "PBEsol+U single point, 2 runs (12 atoms, spin-polarised): 11 s (54 k-points) and 30 s (250 k-points) on 4 vCPUs (AMD EPYC).", "PBEsol+U relaxation (12 atoms, 54 k-points, spin-polarised, 5 steps): 15 s on 4 vCPUs (AMD EPYC).", "PBEsol+U single point with band energies, 3 runs (12 atoms, 250 k-points, spin-polarised): from 11 s (bands at 23 k-points) to 17 s (bands at 130 k-points) on 16 vCPUs (AMD EPYC), summing to 39 s.", "PBEsol+U single point with band energies (12 atoms, 250 k-points, bands at 11 k-points, spin-polarised): 27 s on 4 vCPUs (AMD EPYC).", "PBEsol+U DFPT Γ-point phonons, permittivity and Born charges with their ground state (12 atoms, 96 k-points, 384-point k-mesh for the field's response in a reduced basis, spin-polarised): 5.6 min on 16 vCPUs (AMD EPYC).", "Together these used 13 vCPU-hours."]}}